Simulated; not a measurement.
{"formula": "Zr6ZnN", "space_group": "P-1", "property": "electric field gradients and quadrupole couplings", "method": {"name": "r²SCAN", "program": "dft", "known_error": "In our tests on 74 crystals, 83 quadrupole couplings of various elements lay typically 10% from the measured ones, and within 25% four times in five, though small ones can be far off."}, "notes": ["The gradients are for atoms at rest. Vzz is the tensor's principal value of largest size. A coupling is the size of eQVzz/h, for the isotope's tabulated quadrupole moment Q (Stone, IAEA, INDC(NDS)-0833, 2021). A site's number counts its element's sites in the structure's order."], "caution": "Some of these results are doubtful; see the notes after them.", "structure": {"cell": {"a": 5.088, "b": 5.783, "c": 5.929, "alpha": 80.92, "beta": 66.72, "gamma": 89.62}, "sites": [["Zr", "2i", 0.1016, 0.6293, 0.7521], ["Zr", "2i", 0.2643, 0.1782, 0.4853], ["Zr", "2i", 0.4353, 0.7097, 0.1575], ["Zn", "1a", 0, 0, 0], ["N", "1h", 0.5, 0.5, 0.5]], "relaxed_in": "r²SCAN", "starting_structure": "a calculated one from the Alexandria database"}, "values": {"sites": {"Zr1": {"Vzz_1e21_V_per_m2": -12.6, "asymmetry": 0.76, "isotope": "91Zr", "quadrupole_coupling_size_MHz": 53.4, "highest_NQR_line_MHz": 14.7}, "Zr2": {"Vzz_1e21_V_per_m2": -11.1, "asymmetry": 0.7, "isotope": "91Zr", "quadrupole_coupling_size_MHz": 47.1, "highest_NQR_line_MHz": 13.1}, "Zr3": {"Vzz_1e21_V_per_m2": -3.88, "asymmetry": 0.71, "isotope": "91Zr", "quadrupole_coupling_size_MHz": 16.5, "highest_NQR_line_MHz": 4.58}, "Zn": {"Vzz_1e21_V_per_m2": 2.43, "asymmetry": 0.24, "isotope": "67Zn", "quadrupole_coupling_size_MHz": 7.16, "highest_NQR_line_MHz": 2.13}, "N": {"Vzz_1e21_V_per_m2": 1.3, "asymmetry": 0.87, "Vzz_axis": "towards a neighbouring Zr", "isotope": "14N", "quadrupole_coupling_size_MHz": 0.644, "highest_NQR_line_MHz": 0.623}}}, "ground_state": {"method": "r²SCAN", "program": "dft", "energy_above_hull_meV_per_atom": 113, "magnetic_order": "none"}, "notes_on_the_results": {"notes": ["By Löwdin's projections, N's p orbital along the axis of Vzz holds 1.39 electrons, and the two across it 1.41 each on average. These counts move charge from anions to cations, so they compare only between sites with like neighbours, and to about 0.03 electron. In our tests an imbalance of under 0.2 electron followed the gradient poorly.", "At Zr1, Zr2, Zr3 and Zn, a coarser mesh of k-points may change the gradient by up to a quarter, or by 0.04 × 10²¹ V/m² where it is small.", "Where the asymmetry is near 1, Vzz's sign and axis say little."]}, "run_times": {"this_property": ["r²SCAN single point with electric field gradients, 2 runs (8 atoms): 23 s (1,320 k-points) and 39 s (2,548 k-points) on 16 vCPUs (AMD EPYC).", "r²SCAN single point (8 atoms, 640 k-points): 21 s on 16 vCPUs (AMD EPYC).", "Together these used 22 vCPU-minutes."]}}